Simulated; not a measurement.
{"material": "amorphous SiO₂/largely crystalline HfO₂ with an oxide layer of 75% Ag and 25% Mg", "family": "dipole layers between amorphous silica and largely crystalline hafnia", "design": {"dopant": "Mg", "codopant": "Ag", "share": 75}, "added_cations_1e14_per_cm2": {"Ag": 5.44, "Mg": 1.81}, "method": "Learned potentials made this structure. NEP89 quenched the two films, and PET-MAD relaxed them, and then, with every mass set to 25 u, melted the middle of the stack at 5000 K, held it at 3200 K for 4.5 ps, cooled it to 1400 K in 9 ps and then to 100 K, and relaxed it. r²SCAN at 500 eV (PAW, Γ point, dipole correction) then relaxed it for up to 12 steps, towards 0.12 eV/Å. Atoms tagged 0 stayed where the potentials put them, and those tagged 2 moved as one body. The undoped stacks' and crystalline oxides' values were calculated beforehand in the DFT code, with the same PAW files. A threshold shift is the vacuum step of a blank, which is the same stack with a layer of HfO₂, less this stack's.", "check_against_measurements": "This method missed its check: for six elements, differences between mean shifts were 0.32 V off, where 0.25 was allowed and predicting no change gives 0.44. That supports a large change's direction, and not its size. The other quantities are unchecked. No measured shift was compared for Ag.", "limits": "There is no silicon channel, gate metal or fixed charge, and the layer was put at the interface by hand. The potentials have no explicit long-range electrostatics. PET-MAD's energies favour large dipoles more than r²SCAN's do, so it probably exaggerates differences between layers. The slab's free faces can set its gap. The melt's height is fixed by an assumed volume for each oxide, which the added thickness mostly repeats.", "note": "This is one small glass. Its step scatters from glass to glass by 0.6 to 1.2 V, depending on the layer, so only the mean of many is a prediction. A state's shares are as the DFT code divides it among the atoms, and another division would give other shares.", "zero_of_the_shifts": "The blank only adds HfO₂ to HfO₂, which should shift nothing, yet its vacuum step lies 0.26 ± 0.05 V from that of the stack with no layer, for an unknown cause. So the zero of these shifts is unsure by about that much, and those from the blank were mostly more negative than the measured ones.", "threshold_shift_of_all_cells_V": {"mean": -0.831, "standard_error": 0.078, "cells": 123, "mean_from_the_stack_with_no_layer": -0.569}, "r2SCAN": {"vacuum_step_hafnia_less_silica_eV": -2.112, "slab_gap_eV": 2.383, "highest_filled_state_shares": {"Si": 0.02, "O": 0.53, "Hf": 0.01, "Ag": 0.43, "Mg": 0.0}, "lowest_empty_state_shares": {"Si": 0.03, "O": 0.39, "Hf": 0.05, "Ag": 0.53, "Mg": 0.0}, "threshold_shift_V": 0.496, "largest_force_left_eV_per_angstrom": 0.121, "dopants": {"Ag": {"effective_coordination_number": 2.29, "oxygen_bond_angstrom": 2.198, "share_of_its_oxygens_on_Si": 0.7, "share_of_its_oxygens_on_Hf": 0.5}, "Mg": {"effective_coordination_number": 4.67, "oxygen_bond_angstrom": 2.033, "share_of_its_oxygens_on_Si": 0.6, "share_of_its_oxygens_on_Hf": 0.7}}, "Si_O_Si_bridges": 43, "oxygens_on_one_Si": 10, "O_O_bonds": 0}, "structure_from_the_learned_potentials": {"cell_angstrom": [10.5, 10.5, 28.0], "elements": "Si O Si O O O O O O Si O O O O Si Si O Si O Si O O O O Si O Si Si O O Si O O Si Si Si O O O Si O Si O O O Si Si Si Si O O O O O O O O O O O Si Si O O Si O O Si O O O O Hf O O O O O O O O O O O Hf Hf Hf O Hf O O O O O Hf Hf O O Hf O Hf O O O Hf O O O O Hf Hf O O Hf O O O O Hf Hf O O Hf Hf O O Hf O O Hf O O O Hf Hf O O O Hf O Hf O Hf O O O Ag O Ag O Mg Mg O Ag Ag Ag Ag", "tags": "1110101011001010111000011000011000001001101011011110011011100010000111001111212221121112122211122121222212112221222121112112111221111221122122221111111111111", "positions_angstrom": [[6.253, 9.673, 10.901], [10.418, 0.786, 10.085], [2.262, 8.824, 11.561], [9.895, 1.526, 6.146], [6.394, 2.1, 13.235], [2.95, 8.216, 5.424], [2.875, 8.852, 10.029], [3.954, 6.67, 8.849], [9.566, 1.309, 12.478], [10.288, 0.202, 11.596], [7.539, 0.433, 5.378], [5.524, 9.154, 5.349], [1.322, 7.469, 11.67], [8.316, 4.594, 7.79], [8.408, 8.472, 12.54], [4.426, 3.384, 8.672], [3.633, 1.941, 12.551], [7.291, 4.242, 9.047], [1.903, 2.39, 10.507], [0.412, 2.685, 6.689], [1.203, 8.597, 7.336], [1.874, 0.763, 8.314], [1.94, 2.366, 6.273], [7.451, 5.557, 10.069], [9.222, 9.695, 15.266], [10.326, 4.081, 6.124], [7.068, 9.426, 5.819], [8.041, 10.284, 8.419], [0.317, 2.795, 8.318], [5.427, 8.587, 10.042], [3.213, 2.956, 11.294], [9.375, 7.399, 7.37], [2.1, 6.208, 6.918], [9.219, 7.242, 5.752], [4.06, 9.236, 6.079], [2.875, 1.327, 7.124], [8.188, 4.326, 12.385], [3.12, 4.274, 8.344], [8.546, 5.795, 5.427], [8.406, 5.552, 11.383], [6.91, 9.076, 12.28], [1.636, 7.568, 6.146], [8.771, 8.624, 14.114], [5.764, 4.244, 8.319], [7.586, 2.985, 9.971], [5.064, 1.178, 12.904], [8.265, 1.59, 6.255], [4.126, 8.276, 9.117], [0.529, 6.725, 10.45], [4.444, 2.983, 10.248], [7.467, 10.198, 9.939], [0.289, 7.352, 5.219], [3.415, 0.221, 6.08], [9.985, 5.642, 10.959], [1.356, 10.157, 11.926], [9.588, 9.929, 8.083], [8.223, 6.931, 12.236], [5.333, 0.354, 11.514], [9.469, 9.289, 11.669], [7.849, 1.303, 7.834], [10.303, 8.498, 8.133], [2.657, 5.803, 8.393], [1.524, 5.923, 9.498], [7.112, 9.356, 7.451], [8.732, 4.411, 6.246], [4.313, 8.902, 7.63], [8.168, 8.371, 5.218], [1.0, 1.712, 9.327], [3.445, 8.6, 12.651], [10.414, 7.971, 9.631], [4.19, 2.051, 7.77], [7.878, 3.098, 5.753], [4.231, 9.813, 17.428], [4.226, 0.685, 19.079], [0.649, 8.61, 18.636], [2.53, 0.701, 17.127], [0.7, 4.322, 22.781], [5.234, 2.949, 16.715], [4.201, 4.322, 22.781], [0.701, 9.571, 22.782], [9.453, 1.913, 20.772], [4.17, 8.512, 18.93], [2.626, 6.003, 17.073], [7.701, 9.57, 22.781], [6.507, 1.769, 15.356], [4.158, 4.589, 17.547], [5.971, 7.245, 18.555], [4.202, 9.571, 22.781], [2.433, 7.373, 18.581], [5.952, 9.888, 20.962], [5.95, 1.915, 20.772], [9.452, 9.888, 20.961], [9.523, 0.753, 17.33], [5.562, 8.379, 16.842], [0.767, 4.953, 17.132], [2.45, 8.42, 22.352], [4.198, 7.13, 22.719], [2.236, 3.543, 17.523], [9.452, 3.171, 22.354], [4.275, 3.268, 19.061], [4.202, 5.756, 21.251], [7.703, 4.321, 22.782], [7.704, 7.129, 22.722], [4.203, 1.881, 22.728], [9.358, 7.429, 18.555], [2.451, 4.64, 20.963], [2.521, 8.734, 16.862], [0.768, 1.04, 19.078], [9.452, 4.635, 20.959], [5.952, 3.17, 22.355], [9.452, 8.42, 22.353], [7.619, 0.788, 19.16], [0.701, 7.129, 22.726], [4.203, 0.509, 21.256], [2.446, 7.166, 20.768], [4.196, 5.981, 19.094], [0.702, 1.88, 22.727], [7.921, 0.208, 15.365], [7.899, 4.669, 17.276], [0.733, 10.131, 17.272], [2.453, 1.918, 20.773], [4.918, 0.53, 14.398], [9.268, 2.037, 18.736], [2.451, 3.172, 22.356], [9.854, 3.686, 17.824], [0.631, 4.606, 15.255], [2.597, 1.986, 18.685], [5.953, 4.638, 20.963], [5.952, 7.164, 20.77], [5.88, 2.016, 18.612], [7.625, 8.462, 18.656], [0.745, 6.066, 19.024], [9.395, 6.095, 17.023], [7.703, 0.506, 21.254], [0.701, 5.758, 21.252], [5.976, 0.569, 17.1], [6.001, 5.596, 17.209], [7.702, 1.879, 22.724], [0.703, 0.508, 21.255], [7.701, 3.332, 15.764], [7.704, 5.755, 21.252], [9.455, 7.163, 20.77], [5.951, 8.421, 22.352], [2.453, 9.892, 20.964], [2.984, 4.402, 11.941], [7.762, 5.985, 19.081], [1.788, 4.431, 13.614], [0.26, 10.251, 15.18], [3.069, 8.823, 14.744], [7.49, 3.244, 18.631], [7.75, 10.073, 17.52], [7.983, 2.488, 11.804], [9.348, 8.86, 16.699], [6.257, 8.563, 14.781], [9.417, 4.344, 14.088], [1.646, 1.162, 13.941], [3.653, 6.404, 12.379]]}, "structure_after_r2SCAN": {"cell_angstrom": [10.5, 10.5, 28.0], "elements": "Si O Si O O O O O O Si O O O O Si Si O Si O Si O O O O Si O Si Si O O Si O O Si Si Si O O O Si O Si O O O Si Si Si Si O O O O O O O O O O O Si Si O O Si O O Si O O O O Hf O O O O O O O O O O O Hf Hf Hf O Hf O O O O O Hf Hf O O Hf O Hf O O O Hf O O O O Hf Hf O O Hf O O O O Hf Hf O O Hf Hf O O Hf O O Hf O O O Hf Hf O O O Hf O Hf O Hf O O O Ag O Ag O Mg Mg O Ag Ag Ag Ag", "tags": "1110101011001010111000011000011000001001101011011110011011100010000111001111212221121112122211122121222212112221222121112112111221111221122122221111111111111", "positions_angstrom": [[6.209, 9.709, 10.862], [10.4, 0.804, 10.072], [2.243, 8.812, 11.526], [9.895, 1.526, 6.146], [6.377, 2.191, 13.077], [2.95, 8.216, 5.424], [2.849, 8.841, 9.996], [3.954, 6.67, 8.849], [9.55, 1.304, 12.438], [10.302, 0.175, 11.56], [7.539, 0.433, 5.378], [5.524, 9.154, 5.349], [1.319, 7.443, 11.667], [8.316, 4.594, 7.79], [8.361, 8.499, 12.498], [4.426, 3.384, 8.672], [3.632, 2.074, 12.512], [7.281, 4.254, 9.02], [1.884, 2.397, 10.495], [0.412, 2.685, 6.689], [1.203, 8.597, 7.336], [1.874, 0.763, 8.314], [1.94, 2.366, 6.273], [7.411, 5.584, 10.027], [9.156, 9.824, 15.109], [10.326, 4.081, 6.124], [7.068, 9.426, 5.819], [8.041, 10.284, 8.419], [0.317, 2.795, 8.318], [5.405, 8.586, 10.039], [3.195, 2.998, 11.238], [9.375, 7.399, 7.37], [2.1, 6.208, 6.918], [9.219, 7.242, 5.752], [4.06, 9.236, 6.079], [2.875, 1.327, 7.124], [8.133, 4.354, 12.326], [3.12, 4.274, 8.344], [8.546, 5.795, 5.427], [8.369, 5.583, 11.328], [6.861, 9.117, 12.25], [1.636, 7.568, 6.146], [8.761, 8.663, 14.049], [5.764, 4.244, 8.319], [7.598, 2.997, 9.924], [5.017, 1.28, 12.804], [8.265, 1.59, 6.255], [4.111, 8.275, 9.103], [0.524, 6.724, 10.437], [4.457, 2.974, 10.231], [7.438, 10.225, 9.93], [0.289, 7.352, 5.219], [3.415, 0.221, 6.08], [9.953, 5.653, 10.932], [1.332, 10.121, 11.892], [9.588, 9.929, 8.083], [8.168, 6.959, 12.175], [5.27, 0.377, 11.463], [9.407, 9.315, 11.613], [7.849, 1.303, 7.834], [10.303, 8.498, 8.133], [2.657, 5.803, 8.393], [1.511, 5.922, 9.484], [7.112, 9.356, 7.451], [8.732, 4.411, 6.246], [4.313, 8.902, 7.63], [8.168, 8.371, 5.218], [0.995, 1.712, 9.316], [3.453, 8.592, 12.589], [10.418, 7.982, 9.634], [4.19, 2.051, 7.77], [7.878, 3.098, 5.753], [4.193, 10.052, 17.166], [4.188, 0.929, 18.831], [0.608, 8.856, 18.44], [2.48, 0.931, 16.895], [0.661, 4.58, 22.54], [5.196, 3.178, 16.5], [4.162, 4.58, 22.54], [0.662, 9.829, 22.541], [9.414, 2.171, 20.531], [4.137, 8.763, 18.682], [2.591, 6.255, 16.839], [7.662, 9.828, 22.54], [6.497, 1.954, 15.175], [4.115, 4.828, 17.323], [5.923, 7.5, 18.302], [4.164, 9.828, 22.541], [2.396, 7.621, 18.358], [5.913, 10.146, 20.721], [5.911, 2.173, 20.531], [9.414, 10.145, 20.72], [9.472, 1.002, 17.085], [5.55, 8.641, 16.609], [0.725, 5.208, 16.925], [2.412, 8.678, 22.112], [4.159, 7.388, 22.478], [2.183, 3.794, 17.318], [9.413, 3.429, 22.113], [4.232, 3.516, 18.836], [4.163, 6.014, 21.01], [7.665, 4.579, 22.541], [7.665, 7.387, 22.481], [4.164, 2.139, 22.488], [9.308, 7.68, 18.322], [2.412, 4.898, 20.722], [2.453, 8.949, 16.675], [0.723, 1.286, 18.84], [9.414, 4.893, 20.718], [5.913, 3.428, 22.114], [9.414, 8.678, 22.112], [7.583, 1.034, 18.929], [0.663, 7.387, 22.485], [4.164, 0.766, 21.015], [2.407, 7.424, 20.527], [4.152, 6.228, 18.859], [0.664, 2.138, 22.487], [7.872, 0.348, 15.161], [7.858, 4.914, 17.061], [0.689, 10.368, 17.061], [2.414, 2.176, 20.533], [4.918, 0.662, 14.312], [9.228, 2.278, 18.494], [2.413, 3.43, 22.116], [9.819, 3.927, 17.59], [0.643, 4.899, 15.032], [2.56, 2.218, 18.441], [5.914, 4.896, 20.723], [5.914, 7.422, 20.529], [5.842, 2.27, 18.389], [7.566, 8.702, 18.482], [0.71, 6.305, 18.791], [9.354, 6.332, 16.79], [7.664, 0.764, 21.014], [0.662, 6.015, 21.011], [5.957, 0.805, 16.902], [5.959, 5.832, 16.984], [7.663, 2.137, 22.483], [0.664, 0.766, 21.014], [7.685, 3.528, 15.574], [7.665, 6.013, 21.012], [9.416, 7.421, 20.529], [5.913, 8.679, 22.111], [2.414, 10.15, 20.724], [2.956, 4.502, 11.749], [7.728, 6.224, 18.84], [1.749, 4.644, 13.376], [0.178, 10.417, 15.006], [2.84, 8.639, 14.601], [7.455, 3.487, 18.407], [7.688, 10.288, 17.323], [7.962, 2.513, 11.73], [9.286, 9.063, 16.579], [5.754, 8.889, 14.386], [9.415, 4.466, 13.968], [0.541, 2.098, 13.979], [3.816, 6.426, 12.198]]}, "run_times": ["melt and quench of 2 cells with the learned potential PET-MAD, 64 runs (157 atoms): 2,581 to 6,597 s each on 4 vCPUs (AMD EPYC, Intel Xeon).", "r²SCAN relaxation, 125 runs (157 atoms): 120 to 1,118 s each on 16 vCPUs (AMD EPYC, Intel Xeon).", "HSE06 single point, 4 runs (157 atoms): 373 to 488 s each on 16 vCPUs (AMD EPYC)."]}